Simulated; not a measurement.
{"formula": "CaAlB14", "space_group": "Imma", "property": "relaxed structure and formation energy", "method": {"name": "r²SCAN", "program": "dft", "known_error": "On alloys and other crystals with few anions or none in our tests, it missed measured formation enthalpies by 0.05 eV per atom and volumes by 1.5% on average. Its competing phases and elements may have used any of our builds. Put on one zero, their energies agreed within 0.13 meV per atom in nine of ten, but about one magnetic run in fifty ended in another state."}, "notes": ["A learned potential took the relaxation's first steps, and DFT finished it. No distortion of lower symmetry was looked for, except any that an order of spins or orbitals brings, so the crystal may be unstable against one.", "The hull is built from a list of measured and predicted phases of these elements, in the same method. Most of those were relaxed by a learned potential and then loosely by DFT, which in a few left the potential's cell as it was.", "The states at the Fermi level are averaged over about 0.1 eV.", "A label such as B1 counts that element's sites, in the structure's order.", "The formation energy is relative to fcc Ca, fcc Al and α-rhombohedral B.", "Our list of phases has no other structure of this formula, so none was compared."], "values": {"formation_energy_eV_per_atom": -0.201, "energy_above_hull_meV_per_atom": 48, "cohesive_energy_eV_per_atom": 5.97, "band_gap_eV": 0.0, "states_at_fermi_level_per_eV_per_atom": 0.07, "unenhanced_sommerfeld_coefficient_mJ_per_K2_per_mol_of_atoms": 0.17, "density_g_per_cm3": 2.85, "volume_Å3_per_atom": 7.95, "magnetic_order": "none", "dimensions_of_bonding": 3, "is_polar": false, "nearest_neighbours_Å": {"B–B": 1.75, "Al–B": 2.1, "Ca–B": 2.51}, "neighbours": {"Ca": "16 B at 2.51 to 2.82 Å [4 more B at 3.21 Å]", "Al": "12 B (4 at 2.10, 4 at 2.34 and 4 at 2.44 Å) [4 more B at 2.92 Å]", "B1": "6 B at 1.76 to 1.86 Å and 2 Al at 2.34 Å", "B2": "3 B (2 at 1.76 and 1 at 1.80 Å), 2 Al at 2.10 Å and 1 Ca at 2.51 Å", "B3": "6 B at 1.75 to 1.86 Å and 1 Ca at 2.76 Å", "B4": "6 B at 1.78 to 1.92 Å and 2 Ca at 2.71 and 2.82 Å", "B5": "6 B at 1.76 to 1.85 Å, 1 Al at 2.44 Å and 1 Ca at 2.82 Å"}, "shortest_distances_of_other_pairs_Å": {"Al–Al": 2.95, "Ca–Ca": 3.4, "Ca–Al": 3.6}, "lowest_mixture_of_other_formulas": [{"formula": "CaAl2B28", "space_group": "P1", "share_of_atoms": 0.639, "formation_energy_eV_per_atom": -0.165, "structure_is_by_analogy": true}, {"formula": "CaB6", "space_group": "Pm-3m", "share_of_atoms": 0.293, "formation_energy_eV_per_atom": -0.477, "structure_is_from": "the Materials Project"}, {"formula": "Al23B50", "space_group": "P-1", "share_of_atoms": 0.067, "formation_energy_eV_per_atom": -0.065, "structure_is_from": "the Materials Project"}], "energy_above_that_mixture_meV_per_atom": 48}, "structure": {"cell": {"a": 5.892, "b": 10.457, "c": 8.256}, "sites": [["Ca", "4e", 0, 0.25, 0.6474], ["Al", "4c", 0.25, 0.25, 0.25], ["B", "8h", 0, 0.089, 0.1667], ["B", "8h", 0, 0.145, 0.3734], ["B", "8h", 0, 0.1664, 0.9643], ["B", "16j", 0.1626, 0.0597, 0.8383], ["B", "16j", 0.2479, 0.0796, 0.0475]], "relaxed_in": "r²SCAN", "before_relaxation": {"source": "a calculated one from the Alexandria database", "space_group": "Imma", "cell": {"a": 5.91, "b": 10.48, "c": 8.267}, "sites": [["Ca", "4e", 0, 0.25, 0.6474], ["Al", "4c", 0.25, 0.25, 0.25], ["B", "8h", 0, 0.0887, 0.1673], ["B", "8h", 0, 0.1446, 0.374], ["B", "8h", 0, 0.1663, 0.9652], ["B", "16j", 0.1622, 0.0596, 0.8381], ["B", "16j", 0.2478, 0.0794, 0.0472]]}}, "notes_on_the_results": {"notes": ["The relaxed crystal is itself among the listed phases, one from Alexandria.", "No moments survive from a start with parallel spins.", "Its Fermi level lies about 1.2 eV above a gap of about 1.3 eV, with 2 electrons between them for every 32 atoms."]}, "run_times": {"relaxation_and_ground_state": ["The learned potential PET-MAD, first guess at the structure, which DFT may not use (32 atoms): 14 s on 4 vCPUs (AMD EPYC).", "r²SCAN single point (32 atoms, 45 k-points, spin-polarised): 8 s on 4 vCPUs (AMD EPYC).", "r²SCAN single point, 3 runs (32 atoms): from 5 s (144 k-points, light settings) to 10 s (360 k-points) on 16 vCPUs (AMD EPYC), summing to 24 s.", "r²SCAN relaxation (32 atoms, 160 k-points, 6 steps): 11 s on 16 vCPUs (AMD EPYC).", "r²SCAN single point with band energies (32 atoms, 192 k-points, bands at 161 k-points): 17 s on 16 vCPUs (AMD EPYC).", "Together these used 15 vCPU-minutes."]}}